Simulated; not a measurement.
{"formula": "Sr3Ce2ThBi6", "space_group": "C2/m", "property": "band gap", "method": {"name": "HSE06, without phonons or spin–orbit coupling", "program": "dft", "known_error": "In our tests HSE06 closed several narrow gaps, of up to 0.3 eV, and an optical one of 0.75 eV. A zero can also be false where the real crystal has a lower symmetry."}, "notes": ["The run keeps the crystal's symmetry, so it could miss a gap that needs orbitals or charges to order.", "The remaining notes are on the crystal's structure and ground state.", "r²SCAN leaves the 4f electron of trivalent Ce at the Fermi level, which can make an insulator a metal. A partly filled 4f shell has several states in r²SCAN, and a calculation can end in one that is up to 0.1 eV per atom above the lowest."], "caution": "The crystal's structure or ground state is in some doubt; see the notes after the results.", "values": {"band_gap_eV": 0.0, "sizes_of_the_largest_moments_within_atomic_spheres_μB": {"Ce": 0.98}}, "structure": {"cell": {"a": 8.156, "b": 14.115, "c": 8.042, "beta": 109.69}, "sites": [["Sr", "2a", 0, 0, 0], ["Sr", "4g", 0, 0.3333, 0], ["Ce", "4h", 0, 0.1667, 0.5], ["Th", "2d", 0, 0.5, 0.5], ["Bi", "4i", 0.2415, 0, 0.7293], ["Bi", "8j", 0.2438, 0.3326, 0.7287]], "relaxed_in": "r²SCAN+rVV10", "starting_structure": "a calculated one from the Alexandria database"}, "ground_state": {"method": "r²SCAN+rVV10", "program": "dft", "energy_above_hull_meV_per_atom": 45, "band_gap_eV": 0.0, "band_gap_with_spin_orbit_eV": 0.0, "magnetic_order": "antiferromagnetic"}, "notes_on_the_results": {"notes": ["The remaining notes are on the crystal's structure and ground state.", "Only some starts reach its moments, and DFT often gives such a metal moments that the real one lacks, so this one's may not be real.", "Spin–orbit coupling takes the ground state's density of states at the Fermi level from 0.27 to 0.38 per eV per atom."]}, "run_times": {"this_property": ["HSE06 single point with band energies, 2 runs (12 atoms, 36 k-points, bands at 8 k-points, spin-polarised): 18 to 56 min each on 32 vCPUs (Intel Xeon).", "PBEsol+U single point, 2 runs (12 atoms, 6 k-points, spin-polarised): 44 s to 2.6 min each on 4 vCPUs (Intel Xeon).", "PBEsol+U search for the lowest filling of the orbitals (12 atoms, 6 k-points, spin-polarised, light settings): 5.8 min on 4 vCPUs (Intel Xeon).", "Together these used 40 vCPU-hours."]}}